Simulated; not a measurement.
{"formula": "BaAg2P2", "space_group": "I4/mmm", "property": "Bader charges", "method": {"name": "r²SCAN, with Bader's analysis of the density", "program": "our DFT code", "known_error": "In our tests on over 100 crystals, our DFT code's and VASP's mean charges of an element differed by 0.01 e in the median, and by about 0.3 e at most, in perchlorates, where our DFT code's match a calculation with all the electrons."}, "notes": ["A Bader charge is not an oxidation state: in a salt it's usually smaller, and in an alloy it also counts how the atoms share the space.", "Our own script averages the atoms' charges, and gives any maximum of the density on a bond between two like atoms of a non-metal or metalloid to those atoms.", "Electrons between the atoms, as in an electride, count as an atom's unless the density has a maximum there."], "structure": {"cell": {"a": 4.529, "c": 10.424}, "sites": [["Ba", "2a", 0, 0, 0], ["Ag", "4d", 0, 0.5, 0.25], ["P", "4e", 0, 0, 0.39]], "relaxed_in": "r²SCAN", "starting_structure": "a calculated one from the Open Quantum Materials Database"}, "values": {"mean_charges_e": {"Ba": 1.33, "Ag": 0.06, "P": -0.73}, "mean_basin_volumes_Å3": {"Ba": 24.5, "Ag": 19.5, "P": 21.7}}, "ground_state": {"method": "r²SCAN", "program": "our DFT code", "energy_above_hull_meV_per_atom": 66, "magnetic_order": "none"}, "run_times": {"this_property": ["Our DFT code, r²SCAN single point with Bader charges (5 atoms, 864 k-points): 21 s on 4 vCPUs (Intel Xeon)."]}}